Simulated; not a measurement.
{"formula": "C8H8CuN10O4", "space_group": "P2_1/c", "property": "refractive index and optical absorption", "method": {"name": "r²SCAN+rVV10 by independent particles, moved to HSE06's gap, without excitons, local fields, phonons or spin–orbit coupling", "program": "dft", "known_error": "We have no test on magnets, and in our tests on 54 other crystals with direct gaps over 1.2 eV, it missed the refractive index measured below the gap by 3% on average."}, "notes": ["In a magnet one shift for all transitions is crude, and those within an ion's own shell, which colour many such crystals, are missing. Local fields, which are strong in a molecule or a molecular ion, would lower the index most along its bonds, and can halve the birefringence, though they hardly changed a carbonate's.", "The onsets share the error of HSE06's gap. In our tests on nine magnetic oxides of copper, HSE06's gap was always wider than the measured one, by 1.4 eV on average.", "Coordinates of k are in the reciprocal axes of the conventional cell.", "The remaining notes are on the crystal's structure and ground state.", "Without a U, the gap in r²SCAN+rVV10 of a compound with moments on an open d shell can be several times too narrow.", "r²SCAN+rVV10 can choose the wrong magnetic order, or give one to a crystal that really has none."], "caution": "Some of these results are doubtful; see the notes after them.", "values": {"refractive_index_at_long_wavelengths": 1.75, "electronic_permittivity": 3.07, "refractive_index_at_589_nm": 1.79, "refractive_index_at_589_nm_by_polarisation": {"at 42° from a": 1.64, "along b": 1.76, "at 33° from c": 1.95}, "birefringence_at_long_wavelengths": 0.283, "birefringence_at_589_nm": 0.307, "abbe_number": 31, "onset_of_direct_absorption_at_1_per_μm_eV": 4.53, "onset_above_band_gap_eV": 1.03, "onset_of_direct_absorption_at_10_per_μm_eV": 4.6, "direct_absorption_at_589_nm_per_μm": 0, "efficiency_of_an_ideal_solar_cell_0.5_μm_thick_by_direct_absorption_percent": 0.2}, "structure": {"cell": {"a": 6.907, "b": 13.568, "c": 6.766, "beta": 98.76}, "sites": [["Cu", "2a", 0, 0, 0], ["C", "4e", -0.0288, 0.2221, 0.0209], ["C", "4e", 0.0845, 0.1968, 0.5038], ["C", "4e", 0.288, 0.5644, 0.2142], ["C", "4e", 0.2553, 0.1695, 0.9668], ["O", "4e", 0.19, 0.5154, 0.8526], ["O", "4e", 0.4048, 0.6176, 0.7652], ["N", "4e", 0.0796, 0.139, -0.0025], ["N", "4e", 0.2119, 0.5346, 0.3442], ["N", "4e", 0.2623, 0.2318, 0.4694], ["N", "4e", 0.3228, 0.5773, 0.8921], ["N", "4e", 0.3866, 0.6046, 0.0852], ["H", "4e", 0.0568, 0.119, 0.5129], ["H", "4e", 0.1787, 0.7176, 0.4545], ["H", "4e", 0.375, 0.123, 0.9411], ["H", "4e", 0.38, 0.1901, 0.4477]], "relaxed_in": "r²SCAN+rVV10", "starting_structure": "a measured one from the Crystallography Open Database"}, "ground_state": {"method": "r²SCAN+rVV10", "program": "dft", "energy_above_hull_meV_per_atom": 445, "magnetic_order": "ferromagnetic", "kind_of_order_is_decided_in_this_method": false}, "notes_on_the_results": {"notes": ["Every transition is moved up by 1.65 eV, which makes the least direct gap 3.55 eV, as in HSE06. The band gap in HSE06 is 3.50 eV, and without a phonon or the flip of a spin nothing is absorbed between the two.", "The transition across r²SCAN+rVV10's least direct gap, at the zone-boundary point k = (0.5, 0, 0), is forbidden or nearly so: its Kane energy 2|p|²/m is under 0.01 eV. The first transition at that point whose mean Kane energy is 1 eV or more lies 2.04 eV higher.", "Direct absorption that is under 1 per μm, but can still matter in a thick piece, begins at the least direct gap of 3.55 eV.", "Some polarisation reaches 1 per μm at 3.72 eV, but from 3.95 to 4.42 eV none does, and only at 4.73 eV do they all. The first polarisation lies along b and the last at 37° from a, 90° apart. In between, the strongest absorption falls back to 0.00 per μm, at 4.12 eV.", "Up to 11 eV, the mean ε₂, smoothed by 0.1 eV, has 7 peaks, of which the lowest in energy and the most prominent are 0.73 at 5.0 eV, 3.9 at 5.8 eV, 5.0 at 7.1 eV and 4.9 at 8.0 eV.", "A weaker band lies below the main absorption, and the onset at 1 per μm may be either's.", "The remaining notes are on the crystal's structure and ground state.", "Its volume ends 5% smaller and its cell's c ends 6% shorter than in the measured structure from which it began. The calculation leaves out thermal and zero-point expansion.", "The magnetic order is undecided, since the lowest states are too close to rank with confidence."]}, "run_times": {"this_property": ["HSE06 single point with band energies (62 atoms, 12 k-points, bands at 7 k-points, spin-polarised): 75 s on 32 vCPUs (Intel Xeon).", "r²SCAN+rVV10 single point with independent-particle optics (62 atoms, 72 k-points, 285 bands, k·p interpolation between the k-points, spin-polarised): 4.3 min on 16 vCPUs (Intel Xeon).", "r²SCAN+rVV10 single point with independent-particle optics (62 atoms, 72 k-points, 1 k-point for the optics, 81 empty bands, spin-polarised): 2.4 min on 16 vCPUs (Intel Xeon).", "Together these used 2.5 vCPU-hours."]}}